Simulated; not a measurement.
{"formula": "Hg2P2Se6", "space_group": "C2/c", "property": "doping limits", "method": {"name": "r²SCAN+rVV10 supercells of the charged native defects, at one k-point, corrected for their size, and set against HSE06's band edges", "program": "VASP 6.6.1, with our DFT code for the band edges and the permittivity, and pydefect 0.10.1 for the correction", "known_error": "Where two crystals' limits differed by 0.75 eV or more, the one with the lower value had reached the higher measured carrier density in 26 of 26 p-type pairs, mostly against three oxides, and 36 of 47 n-type ones, and in wide gaps the limits can be too hopeful by 0.7 eV or more."}, "notes": ["A limit is the Fermi level at which the first of these native defects costs nothing, and says nothing of whether a dopant dissolves or is shallow.", "The remaining notes are on the crystal's structure and ground state.", "The gap in r²SCAN+rVV10 is typically 20 to 30% too narrow, by our tests."], "values": {"host_band_gap_eV": 1.9, "p_type_limit_above_valence_band_eV": null, "n_type_limit_below_conduction_band_eV": null, "growth_for_these_limits": "the best for each doping"}, "structure": {"cell": {"a": 6.572, "b": 11.445, "c": 13.691, "beta": 98.28}, "sites": [["Hg", "8f", 0.1765, 0.0918, 0.4393], ["P", "8f", 0.206, 0.2339, 0.9168], ["Se", "8f", 0.1188, 0.4186, 0.1227], ["Se", "8f", 0.1279, 0.1996, 0.6124], ["Se", "8f", 0.2142, 0.1096, 0.1583]], "relaxed_in": "r²SCAN+rVV10", "starting_structure": "a measured one from the Crystallography Open Database"}, "ground_state": {"method": "r²SCAN+rVV10", "program": "our DFT code", "energy_above_hull_meV_per_atom": 0, "magnetic_order": "none"}, "notes_on_the_results": {"notes": ["The limits are from vacancies of Hg, P and Se; the vacancy of a whole P₂Se₆ group; interstitial Hg, P and Se; the antisites Hg on P, Hg on Se, P on Hg, P on Se, Se on Hg and Se on P. Net charges are in brackets, with any spin. The elements' usual charges are no guide here, so each is taken with its electrons paired at growing charges of both signs, up to one that is too great for it, and beyond 4 only as far as its ions' full charges lead. Unpaired electrons are tried where one of those states has a level for them. A listed state needn't be the defect's stable one anywhere in the gap, and at a high charge may include carriers that the host traps beside it. A defect that rebuilds its bonds in a way that wasn't calculated may cost less, which would make a limit too hopeful. No group was calculated as an interstitial. The supercell has 60 atoms, and its images lie 11.4 Å apart. There, at one mean-value k-point, away from Γ, VASP relaxed 217 defect structures with PBEsol, and then, with r²SCAN+rVV10, each defect's best at each charge that it held. A relaxation stops, often at its first step in the second functional, once it is predicted to gain under 4 meV more in the first or 8 meV in the second, and that gain is counted. One that runs out of steps may have up to 50 meV left. The size correction (after Kumagai and Oba) uses a static permittivity taken as 7.7 to 17.9 by axis. In our DFT code's perturbation theory with r²SCAN a polar vibration is too near zero in frequency to fix the permittivity, and that vibration is taken as real and very soft.", "Aligned by the mean electrostatic potential, HSE06's valence-band top lies 0.25 eV below r²SCAN+rVV10's, and its conduction-band bottom 0.24 eV above r²SCAN+rVV10's, whose gap is 1.40 eV with the supercell's settings. These values leave out spin–orbit coupling, which narrows the ground state's gap by 0.04 eV. The chemical potentials are bounded by the crystal's competing phases, calculated in our DFT code with r²SCAN+rVV10 at 0 K. Any lower form of its own formula is ignored.", "p-type limit: not settled, since the whole cell rearranged around the P vacancy (3+), one form of interstitial P (5+), one form of Hg on P (3+), P on Se (3+) and P on Se (5+), which might pin first. The structures that did settle put it at 0.18 eV or more, counted from the valence-band top into the gap. With the Fermi level at that value, interstitial Hg (2+) and interstitial P (3+) cost nothing. This is with chemical potentials, counted from the elements at 0 K, of −0.78 eV for Hg, −0.17 eV for P and 0.00 eV for Se, in equilibrium with elemental Se.", "In that growth, with the Fermi level at the valence-band top, the formation energies, in the order in which the donors would pin it, are −0.36 eV for interstitial Hg (2+), −0.54 eV for interstitial P (3+), −0.10 eV for interstitial Se (3+, spin 1/2), −0.05 eV for Hg on Se (2+), 0.01 eV for interstitial Se (2+), 0.02 eV for interstitial Se (4+), 0.07 eV for interstitial P (2+, spin 1/2), 0.30 eV for Se on P (3+), 0.20 eV for Se on Hg (2+), 0.56 eV for interstitial P (5+), 0.11 eV for P on Hg (+), 0.58 eV for Se on P (4+, spin 1/2), 0.94 eV for the P₂Se₆ vacancy (4+), 0.89 eV for Hg on P (3+), 0.34 eV for Se on Hg (+, spin 1/2), 0.41 eV for the P vacancy (+), 1.15 eV for the Se vacancy (2+), 1.79 eV for the P₂Se₆ vacancy (3+, spin 1/2), 1.22 eV for Hg on P (2+, spin 1/2), 1.35 eV for P on Se (2+, spin 1/2), 0.81 eV for Se on P (+), 0.84 eV for interstitial Se (+, spin 1/2), 0.89 eV for interstitial P (+), 0.93 eV for Hg on Se (+, spin 1/2), 1.14 eV for P on Se (+), 1.46 eV for interstitial Hg (+, spin 1/2) and 1.80 eV for Hg on P (+). Where a defect costs more at a greater charge, by these energies it never takes that charge with the Fermi level in the gap. For the Hg vacancy (2+), the P₂Se₆ vacancy (2+) and Hg on P (4+) there is only a rough estimate from PBEsol, by which each would pin the Fermi level later. Interstitial Hg (2+) has 4 Se at 2.63 to 2.70 Å, and 2 Hg atoms have moved 0.7 Å away from it.", "n-type limit: not settled, since the whole cell rearranged around the P vacancy (3−), the P vacancy (5−) and Se on P (7−), which might pin first. The structures that did settle put it at 0.38 eV or more, counted from the conduction-band bottom into the gap. With the Fermi level at that value, the Hg vacancy (4−) costs nothing. This is with chemical potentials, counted from the elements at 0 K, of −0.29 eV for Hg, 0.00 eV for P and −0.22 eV for Se, in equilibrium with elemental P and solid HgSe from the Materials Project.", "In that growth, with the Fermi level at the conduction-band bottom, the formation energies, in the order in which the acceptors would pin it, are −1.51 eV for the Hg vacancy (4−), −0.64 eV for the Hg vacancy (2−), −0.22 eV for P on Se (−), −0.71 eV for the Se vacancy (4−), −0.32 eV for P on Se (3−), −0.26 eV for Hg on Se (4−), −0.12 eV for the Se vacancy (2−), 0.06 eV for Se on Hg (2−), 0.09 eV for Hg on Se (3−, spin 1/2), 0.15 eV for Hg on P (3−), 0.21 eV for Hg on Se (2−), 1.02 eV for Se on P (3−), 0.36 eV for the Se vacancy (−, spin 1/2), 0.78 eV for Hg on P (2−, spin 1/2), 0.54 eV for P on Hg (−), 0.66 eV for the Hg vacancy (−, spin 1/2), 0.68 eV for interstitial P (−), 1.61 eV for Se on P (2−, spin 1/2), 0.83 eV for Hg on Se (−, spin 1/2), 0.87 eV for Se on Hg (−, spin 1/2), 1.82 eV for interstitial Hg (2−), 1.24 eV for the P vacancy (−), 1.48 eV for Hg on P (−), 1.64 eV for Se on P (−) and 1.90 eV for interstitial Hg (−, spin 1/2). For the P₂Se₆ vacancy (2−), the P₂Se₆ vacancy (4−), a lower form of interstitial Hg (2−), interstitial Hg (4−), interstitial P (3−), interstitial Se (2−), interstitial Se (4−), a lower form of Se on P (3−) and Se on P (5−) there is only a rough estimate from PBEsol, by which each would pin the Fermi level later. Around the Hg vacancy (4−), its 4 nearest Se (at first 2.60 to 2.85 Å away) move by up to 0.2 Å inwards.", "The Hg vacancy (4+), the Se vacancy (4+), the Se vacancy (+), the Se vacancy (3+), interstitial Hg (4+), interstitial Hg (3+), interstitial P (4+), Hg on Se (4+), Hg on Se (3+), P on Hg (3+), P on Hg (2+), P on Se (7+), Se on Hg (4+), Se on Hg (3+) and Se on P (2+) are left out, since each doesn't hold that charge here, and takes electrons from the valence band or from distant atoms. The Hg vacancy (3−), the Se vacancy (3−), interstitial Se (3−), P on Hg (3−), P on Hg (2−), P on Se (2−), Se on Hg (4−) and Se on Hg (3−) are left out, since each doesn't hold that charge here, and gives electrons to the conduction band or to distant atoms. Whether a defect holds a charge was tested only in PBEsol or r²SCAN, so a state that is left out might be held with the Fermi level between r²SCAN's band edge and HSE06's. A hole or an electron in a wide orbital that is made of a band's own states is taken to move with that band's edge from r²SCAN to HSE06. The formation energies above include that change, which is 0.50 eV for the Se vacancy (2+), 0.24 eV for interstitial Hg (+, spin 1/2), 0.50 eV for interstitial P (5+), 0.25 eV for P on Se (2+, spin 1/2), 0.25 eV for Se on P (4+, spin 1/2) and 0.25 eV for the Hg vacancy (−, spin 1/2)."]}, "run_times": {"this_property": ["Our DFT code, r²SCAN single point (20 atoms, 24 k-points): 17 s on 4 vCPUs (AMD EPYC).", "Our DFT code, r²SCAN single point (20 atoms, 105 k-points): 13 s on 16 vCPUs (AMD EPYC).", "Our DFT code, r²SCAN single point with band energies, 3 runs (20 atoms): from 7 s (45 k-points, bands at 4 k-points) to 27 s (24 k-points, bands at 67 k-points) on 16 vCPUs, summing to 53 s.", "Our DFT code, r²SCAN single point with band energies, 2 runs (20 atoms, 24 k-points): 19 s (bands at 5 k-points) and 24 s (bands at 8 k-points) on 4 vCPUs (AMD EPYC).", "Our DFT code, HSE06 single point with band energies (20 atoms, 30 k-points, bands at 4 k-points): 3.0 min on 32 vCPUs (Intel Xeon).", "Our DFT code, r²SCAN DFPT Γ-point phonons, permittivity and Born charges with their ground state (20 atoms, 50 k-points, further k-points of its own for the field's response): 1.8 min on 16 vCPUs (AMD EPYC).", "pydefect, finite-size charge corrections, 270 runs: 1 to 5 s each on 4 vCPUs, summing to 10 min.", "Its runs, timed or not, include those on the perfect crystal, and any on an element, but not those behind its hull of competing phases."]}}